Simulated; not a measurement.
{"formula": "Y2UO6", "space_group": "Immm", "property": "refractive index and optical absorption", "method": {"name": "r²SCAN by independent particles, moved to HSE06's gap, without excitons, local fields, phonons or spin–orbit coupling", "program": "dft", "known_error": "In our tests on 54 crystals with direct gaps over 1.2 eV, it missed the refractive index measured below the gap by 3% on average, while Abbe numbers were about a quarter too high, and absorption near the edge was often only half the measured."}, "notes": ["The onsets share the error of HSE06's gap. In our three tests on gaps that end in an empty f level, HSE06 without spin–orbit coupling lay 0 to 1.1 eV above the measured optical gap.", "Coordinates of k are in the reciprocal axes of the conventional cell.", "The remaining notes are on the crystal's structure and ground state.", "Where empty 5f levels set the gap, that in r²SCAN can be far narrower than a hybrid functional's, and we haven't tested it against measurement."], "caution": "Some of these results are doubtful; see the notes after them.", "values": {"refractive_index_at_long_wavelengths": 2.26, "electronic_permittivity": 5.11, "refractive_index_at_589_nm": 2.35, "refractive_index_at_589_nm_by_polarisation": {"along a": 2.35, "along b": 2.33, "along c": 2.38}, "birefringence_at_long_wavelengths": 0.053, "birefringence_at_589_nm": 0.057, "abbe_number": 17, "onset_of_direct_absorption_at_1_per_μm_eV": 3.85, "onset_above_band_gap_eV": 0.75, "onset_of_direct_absorption_at_10_per_μm_eV": 4.06, "direct_absorption_at_589_nm_per_μm": 0, "efficiency_of_an_ideal_solar_cell_0.5_μm_thick_by_direct_absorption_percent": 0.7}, "structure": {"cell": {"a": 3.818, "b": 5.324, "c": 11.053}, "sites": [["Y", "4i", 0, 0, 0.3335], ["U", "2a", 0, 0, 0], ["O", "4h", 0, 0.2672, 0.5], ["O", "8l", 0, 0.241, 0.1563]], "relaxed_in": "r²SCAN", "starting_structure": "a calculated one from the Alexandria database"}, "ground_state": {"method": "r²SCAN", "program": "dft", "energy_above_hull_meV_per_atom": 0, "magnetic_order": "none"}, "notes_on_the_results": {"notes": ["Every transition is moved up by 1.21 eV, which makes the least direct gap 3.19 eV, as in HSE06. The band gap in HSE06 is 3.09 eV, and without phonons nothing is absorbed between the two.", "The transition across r²SCAN's least direct gap, at a point near k = (0.44, 0, 0.18), is forbidden or nearly so: its Kane energy 2|p|²/m is under 0.01 eV. No transition at that point up to 3.0 eV higher has a mean Kane energy of 1 eV.", "Direct absorption that is under 1 per μm, but can still matter in a thick piece, begins at the least direct gap of 3.19 eV.", "Some polarisation reaches 1 per μm at 3.62 eV, and at 3.92 eV all of them do, a spread of 0.30 eV. By axis, it is first reached at 3.83 eV along a, 3.85 eV along b and 3.62 eV along c. In between, the strongest absorption falls back to 0.87 per μm, at 3.81 eV.", "Up to 10 eV, the mean ε₂, smoothed by 0.1 eV, has peaks of 7.7 at 4.5 eV and 3.8 at 8.9 eV.", "Sunlight (AM1.5G) offers 1.4 mA/cm² above the band gap of 3.09 eV, of which a film 500 nm thick on a mirror, with no reflection at its front, absorbs 0.3 by direct transitions. With only the radiative loss of a perfect absorber with that gap, a film's efficiency would be 0.7%.", "With an empty 5f shell, the real absorption can begin far under HSE06's gap. UO₃'s begins about 1 eV under it (Wei et al., Chem. Sci. 16, 6744, 2025), and uranyl salts absorb from 2.5 eV (Skrodzki et al., Sci. Rep. 8, 11629, 2018), though our HSE06 gives UO₂F₂ a gap of 5.0 eV. If p, d or f levels of uranium form a band edge, spin–orbit coupling mixes them, which can brighten a weak or forbidden transition, though not one that parity forbids, and can shrink the spread between polarisations. r²SCAN misplaces the f levels of uranium, so the transitions from or to them are unreliable.", "Spin–orbit coupling, which is left out, narrows the least direct gap by 0.10 eV, and may move the onsets by as much."]}, "run_times": {"this_property": ["HSE06 single point with band energies (9 atoms, 72 k-points, bands at 6 k-points): 40 s on 16 vCPUs (AMD EPYC).", "r²SCAN single point with independent-particle optics (9 atoms, 144 k-points, 84 bands, k·p interpolation between the k-points): 30 s on 4 vCPUs (Intel Xeon).", "r²SCAN single point with independent-particle optics (9 atoms, 144 k-points, 1 k-point for the optics, 36 empty bands): 10 s on 4 vCPUs (Intel Xeon).", "Together these used 13 vCPU-minutes."]}}